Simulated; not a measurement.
{"formula": "RaCo(SO4)2", "space_group": "P-1", "property": "electric field gradients and quadrupole couplings", "method": {"name": "r²SCAN+U (U = 2.3 eV on Co)", "program": "dft", "known_error": "In our tests on 74 crystals, none a known magnet or with a U, 83 quadrupole couplings lay typically 10% from the measured ones, but small ones can be far off, and in four salts with nearly degenerate d orbitals Fe's Mössbauer splittings were mostly 1.6 to 3 times too large."}, "notes": ["The gradients are for atoms at rest. Vzz is the tensor's principal value of largest size. A coupling is the size of eQVzz/h, for the isotope's tabulated quadrupole moment Q (Stone, IAEA, INDC(NDS)-0833, 2021). A site's number counts its element's sites in the structure's order.", "We haven't compared a gradient at Ra with measurement, so the known error doesn't cover it.", "The gradients are those of the magnetic state, whose order, uneven filling of the orbitals or slight distortion can give a site a gradient or an asymmetry that the structure's symmetry forbids. Where it makes a site's atoms differ, the largest is given. An NQR line leaves out the hyperfine field of that order, which would split it.", "The values leave out spin–orbit coupling.", "The remaining notes are on the crystal's structure and ground state.", "The crystal's structure is within 0.1 Å of space group C2/m.", "Nearly all the compounds of Ra from which the hull is built are copies of like elements' compounds, so a missing competing phase is likelier than usual.", "In our tests on oxides, the gap in r²SCAN with a U missed measured ones by 0.5 eV on average, and was about as often too wide as too narrow.", "r²SCAN+U can choose the wrong magnetic order, or give one to a crystal that really has none.", "With a U, an order of the d orbitals can distort a crystal far more than it really does."], "caution": "The crystal's structure or ground state is in some doubt; see the notes after the results.", "values": {"sites": {"Ra": {"Vzz_1e21_V_per_m2": -32.4, "asymmetry": 0.47}, "Co": {"Vzz_1e21_V_per_m2": 8.91, "asymmetry": 0.61, "Vzz_axis": "at 57° to its shortest bond (to O)", "isotope": "59Co", "quadrupole_coupling_size_MHz": 90.5, "highest_NQR_line_MHz": 18.6}, "S": {"Vzz_1e21_V_per_m2": -0.64, "asymmetry": 0.18, "isotope": "33S", "quadrupole_coupling_size_MHz": 1.07, "highest_NQR_line_MHz": 0.54}, "O1": {"Vzz_1e21_V_per_m2": 13.9, "asymmetry": 0.15, "isotope": "17O", "quadrupole_coupling_size_MHz": 8.61, "highest_NQR_line_MHz": 2.57}, "O2": {"Vzz_1e21_V_per_m2": 14.2, "asymmetry": 0.16, "isotope": "17O", "quadrupole_coupling_size_MHz": 8.78, "highest_NQR_line_MHz": 2.62}, "O3": {"Vzz_1e21_V_per_m2": 13.9, "asymmetry": 0.16, "isotope": "17O", "quadrupole_coupling_size_MHz": 8.58, "highest_NQR_line_MHz": 2.56}, "O4": {"Vzz_1e21_V_per_m2": 13.4, "asymmetry": 0.01, "isotope": "17O", "quadrupole_coupling_size_MHz": 8.31, "highest_NQR_line_MHz": 2.49}}}, "structure": {"cell": {"a": 4.907, "b": 4.924, "c": 7.971, "alpha": 85.53, "beta": 85.1, "gamma": 64.75}, "sites": [["Ra", "1a", 0, 0, 0], ["Co", "1b", 0, 0, 0.5], ["S", "2i", 0.3732, 0.375, 0.2955], ["O", "2i", 0.2386, 0.708, 0.3073], ["O", "2i", 0.2442, 0.2416, 0.4301], ["O", "2i", 0.2947, 0.7453, 0.6922], ["O", "2i", 0.3199, 0.315, 0.1235]], "relaxed_in": "r²SCAN+U (U = 2.3 eV on Co)", "starting_structure": "a guess, made by putting other elements into a structure that a learned potential had relaxed, and scaling its cell"}, "ground_state": {"method": "r²SCAN+U", "program": "dft", "energy_above_hull_meV_per_atom": 20, "magnetic_order": "antiferromagnetic"}, "notes_on_the_results": {"notes": ["By Löwdin's projections, Co's d orbitals hold 7.18 electrons, and dxy + dx²−y² − (dxz + dyz)/2 − dz² is +0.34, with z along the axis of Vzz. These counts move charge from anions to cations, so they compare only between sites with like neighbours, and to about 0.03 electron. A positive imbalance makes Vzz more positive, but uneven p orbitals, which aren't counted, often outweigh it.", "The remaining notes are on the crystal's structure and ground state.", "The crystal's relaxation began in space group C2/m with 12 atoms in the primitive cell, and didn't keep that symmetry.", "The electrons with a U may settle in several states, and this is the lowest that a search found in this cell."]}, "run_times": {"this_property": ["r²SCAN+U single point with electric field gradients (24 atoms, 128 k-points, spin-polarised): 1.7 min on 16 vCPUs (Intel Xeon).", "r²SCAN+U single point (24 atoms, 128 k-points, spin-polarised): 2.6 min on 16 vCPUs (Intel Xeon).", "Together these used 69 vCPU-minutes."]}}